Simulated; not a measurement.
{"formula": "SrZnOS", "space_group": "P6_3mc", "property": "effective masses", "method": {"name": "r²SCAN without spin–orbit coupling or phonons, as the bare bands' conductivity masses, averaged over each edge's carriers at 300 K", "program": "The DFT code and BoltzTraP2 26.3.1", "known_error": "In our tests against HSE06 with spin–orbit coupling, r²SCAN's mean masses were 8% off for the electrons of 12 semiconductors and 13% off for the holes of nine, which were mostly too light."}, "notes": ["A carrier's mass is the harmonic mean over directions.", "The distance to the next band is the least at one k-point, among the states within 0.1 eV of the edge.", "The remaining notes are on the crystal's structure and ground state.", "The gap in r²SCAN is typically 20 to 30% too narrow, by our tests."], "structure": {"cell": {"a": 3.911, "c": 11.575}, "sites": [["Sr", "2b", "1/3", "2/3", 0], ["Zn", "2a", 0, 0, 0.2307], ["O", "2a", 0, 0, 0.0678], ["S", "2b", "1/3", "2/3", 0.3038]], "relaxed_in": "r²SCAN", "starting_structure": "a calculated one, made by putting other elements into a structure from the Materials Project or the Crystallography Open Database and relaxing it with the learned potential PET-OMat"}, "values": {"electron_mass_mₑ": 0.28, "electron_masses_by_direction_mₑ": {"in the ab plane": 0.23, "along c": 0.51}, "electron_density_of_states_mass_mₑ": 0.29, "effective_density_of_conduction_states_at_300_K_per_cm3": 3.9e+18, "conduction_bottom_at": "Γ", "distance_to_the_next_conduction_band_eV": 0.36, "hole_mass_mₑ": 1.5, "hole_masses_by_direction_mₑ": {"in the ab plane": 1.5, "along c": 1.4}, "hole_density_of_states_mass_mₑ": 2.4, "effective_density_of_valence_states_at_300_K_per_cm3": 9.1e+19, "valence_top_at": "Γ", "distance_to_the_next_valence_band_eV": 0.0}, "ground_state": {"method": "r²SCAN", "program": "dft", "energy_above_hull_meV_per_atom": 0, "magnetic_order": "none"}, "run_times": {"this_property": ["r²SCAN single point with band energies, 5 runs (8 atoms, 72 k-points): from 6 s (bands at 1 k-point) to 11 s (bands at 66 k-points) on 4 vCPUs (AMD EPYC), summing to 45 s.", "r²SCAN single point with band energies, 2 runs (8 atoms, 72 k-points, bands at 320 k-points): 10 s each on 16 vCPUs (AMD EPYC).", "BoltzTraP2, band interpolation and Boltzmann transport (8 atoms, 7 bands, 175 irreducible k-points): 22 s on 4 vCPUs (Intel Xeon).", "Together these used 9.8 vCPU-minutes."]}}